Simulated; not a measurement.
{"material": "amorphous Ba₄₀Hf₃₀Zr₃₀ oxide", "nominal_atomic_percent": {"Ba": 15.38, "Hf": 11.54, "O": 61.54, "Zr": 11.54}, "how_its_cells_were_made": "The learned potential PET-MAD-S 1.6 cooled 6 melts of about 104 atoms (starting temperature 4300 to 4500 K) at 95 to 99 K/ps, with its pressure corrected to DFT's, to 45% of their starting temperature, and then to 300 K in a few ps. VASP, in r²SCAN+rVV10 without spin, then relaxed each glass's atoms and volume at 0 K. Springs kept the hot anions from pairing. So fast a quench leaves more disorder than a real glass has, and the composition may really crystallise or unmix.", "cells": 6, "density": {"method": "The volume that VASP's r²SCAN+rVV10 gave after the learned potential's quench.", "known_error": "It was 4% from the measured density (root mean square) in 45 oxide glasses and dense films.", "g_per_cm3": 6.33}, "thermal_conductivity": {"method": "Calculated by the harmonic theory of Allen and Feldman, in r²SCAN+rVV10 without spin, by our plane-wave PAW DFT code. That relaxed each cell's atoms again at its volume, to 0.003 eV/Å, and found its force constants by perturbation theory, at 500 eV and Γ. They were interpolated to 4×4×4 wavevectors, with the long-ranged forces of the Born charges. A mode's diffusivity sums its couplings to the others by the heat flux, and we gave that sum's delta function a Gaussian's standard deviation of 0.86 to 0.9 meV, which is four spacings of the lower half of the modes. The modes have Bose–Einstein statistics, and the structure is frozen at every temperature. Anharmonicity, the long free paths of sound waves, any electrons' heat and a film's interfaces are left out.", "known_error": "It usually reads low, and it failed its check on films. For about 55 bulk oxide glasses at room temperature, it gave a median 0.8 of the measured value, and 0.65 to 1.1 for eight in ten. About a quarter of those were measured as diffusivities, which we multiplied by our own heat capacities. For 19 oxide and nitride films the median was 0.8 too, but that range was 0.5 to 1.6, and it predicted the changes between one laboratory's films no better than assuming none. In–Zn and In–Ga–Zn oxides read 0.45 to 0.75, and no oxide of Hf or Zr could be checked. Other temperatures are nearly unchecked, and the cold values can be much lower still, as Si₃N₄'s was at 100 K.", "numerical_tests": "In tests on three to fourteen oxide cells each, other k-points, a higher cutoff or HSE06 moved the value at 300 K by under 2%. Twice the atoms moved Al₂O₃'s by 2%, and SiO₂'s by −1 ± 8%. VASP's force constants, with our own sum, agreed within 3% in two cells.", "cautions": ["Some of these results are doubtful; see the notes after them."], "at_300_k_w_per_m_k": 0.587, "its_standard_error_over_the_cells": 0.02, "by_cell_at_300_k_w_per_m_k": {"1": 0.556, "2": 0.594, "3": 0.586, "4": 0.569, "5": 0.657, "6": 0.559}, "thermal_diffusivity_at_300_k_mm2_per_s": 0.286, "by_temperature_w_per_m_k": {"100 K": 0.327, "150 K": 0.428, "200 K": 0.501, "250 K": 0.552, "300 K": 0.587, "400 K": 0.63, "500 K": 0.653, "600 K": 0.667}, "notes_on_the_results": {"cautions": ["In cell 5, some interpolated modes away from Γ are imaginary, and are left out."]}}, "minimum_thermal_conductivity": {"method": "Cahill and Pohl's formula, for comparison, with the speeds of sound from Voigt's averages of VASP's r²SCAN+rVV10 elastic constants. For those a learned potential proposed how the ions follow a strain.", "known_error": "For about 75 oxides and nitrides, the value at 300 K was a median 1.0 times the measured one, and 0.7 to 1.6 for eight in ten. Such cells' Young's moduli average about a fifth under the measured ones, so the speeds are probably a tenth low.", "longitudinal_and_transverse_speeds_km_per_s": [4.23, 2.18], "at_300_k_w_per_m_k": 0.69, "at_high_temperature_w_per_m_k": 0.74}, "thermodynamics": {"method": "Our harmonic sums over the same r²SCAN+rVV10 modes of our DFT code, at constant volume.", "known_error": "They weren't checked against measurements. They leave out anharmonicity, expansion, the glass transition and the configurational entropy.", "heat_capacity_j_per_g_k": {"100 K": 0.159, "150 K": 0.221, "200 K": 0.267, "250 K": 0.3, "300 K": 0.323, "400 K": 0.352, "500 K": 0.368, "600 K": 0.377}, "vibrational_entropy_at_300_k_j_per_k_and_mole_of_atoms": 24.4, "zero_point_energy_mev_per_atom": 57.8}, "vibrations": {"method": "Our sums over the same harmonic r²SCAN+rVV10 modes and Allen–Feldman diffusivities of our DFT code, with the cells pooled. A participation ratio is 1 where all atoms share a mode's energy equally.", "known_error": "They weren't checked against measurements. In four cells of various glasses, VASP's wavenumbers agreed within about 5 cm⁻¹ (root mean square). So small a cell describes the lowest band poorly, and overstates a localised mode's participation ratio.", "columns": ["per cent of the modes", "their mean diffusivity in mm²/s", "per cent of the conductivity at 300 K", "their mean participation ratio at Γ", "per cent of the infrared intensity at Γ, by the Born charges of every cell"], "by_wavenumber_per_cm": {"0 to 50": [3.7, 0.602, 9.7, 0.17, 0.3], "50 to 100": [12.7, 0.38, 20.6, 0.23, 1.4], "100 to 150": [11.6, 0.306, 15.0, 0.29, 3.0], "150 to 200": [9.2, 0.219, 8.2, 0.33, 3.7], "200 to 250": [8.6, 0.209, 7.1, 0.34, 5.9], "250 to 300": [7.9, 0.227, 6.7, 0.32, 10.8], "300 to 350": [7.2, 0.267, 6.8, 0.3, 13.7], "350 to 400": [6.4, 0.287, 6.1, 0.31, 14.2], "400 to 450": [6.4, 0.269, 5.4, 0.28, 11.8], "450 to 500": [6.3, 0.251, 4.5, 0.23, 10.2], "500 to 550": [5.5, 0.256, 3.7, 0.22, 9.5], "550 to 600": [4.6, 0.257, 2.8, 0.22, 8.3], "600 to 650": [2.5, 0.268, 1.4, 0.19, 3.1], "650 to 700": [3.1, 0.211, 1.3, 0.21, 1.7], "700 to 750": [2.9, 0.113, 0.6, 0.14, 1.4], "750 to 800": [1.2, 0.051, 0.1, 0.06, 0.9], "800 to 850": [0.2, 0.015, 0.0, 0.03, 0.1], "850 to 900": [0.1, 0.008, 0.0, 0.02, 0.1]}}, "dielectric_response": {"method": "Perturbation theory in r²SCAN+rVV10 by our DFT code, on a shifted 2×2×2 mesh, with the ions' part from the harmonic modes at Γ. One soft mode can dominate that part in a cell, so these are medians over every cell.", "known_error": "These weren't themselves checked against measurements. In 356 oxide cells both constants were a median 2% above those of a method in VASP, whose static constant erred by about 25% against measured oxides. That one was 1.6 to 1.8 times too high for five of nine films with much La or Zr, and only 0.4 to 0.6 of the four highest measured constants, those of Nb₂O₅, SrTa₂O₆, LaLuO₃ and a bismuth borate.", "electronic_dielectric_constant": 3.79, "static_dielectric_constant": 16.8, "mean_born_charges_e": {"Ba": 2.75, "Hf": 4.54, "O": -2.4, "Zr": 4.62}}, "run_times": ["r²SCAN+rVV10 relaxation, perturbation theory with a field and Allen–Feldman sums in our DFT code, 6 runs (104 atoms): 913 to 1,050 s each on 16 vCPUs (AMD EPYC)."]}